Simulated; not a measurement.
{"formula": "CaB4O7", "space_group": "Pmn2_1", "property": "Seebeck coefficient against doping and temperature", "of": {"carriers": "electrons"}, "method": {"name": "Boltzmann equation at a constant relaxation time, on r²SCAN's bands with spin–orbit coupling", "program": "The DFT code and BoltzTraP2 26.3.1", "known_error": "In our only tests with gaps over 1 eV in r²SCAN, on three oxides and TiCoSb, whose gaps reach 2.2 eV, it fell short of all 14 measured coefficients, typically by a third. Our checks add no k-points between the lines that a note describes, so a value can occasionally be off by several times what they show, above all where many bands cross near an edge, as in a supercell."}, "notes": ["Each mass is that of one parabolic band with as many electrons and the same conductivity or Seebeck coefficient.", "The values without an axis are for grains of all orientations side by side.", "While one sign of carrier conducts, the coefficient depends on how the relaxation time changes with energy, and not on its length. The second set of values has scattering in proportion to the density of states, which in doped crystals missed measurements by more, nearly always falling short, and sometimes had the wrong sign.", "The highest power factor is sought among the dopings of 10¹⁷ to 10²¹ per cm³ that give the coefficient the carriers' own sign, and leave the Fermi level within 0.5 eV of the gap.", "Doping only moves the Fermi level in the static crystal's bands, which is crude at 10²¹ per cm³. Phonon drag and polarons are left out, and whether the crystal can be so doped or so heated isn't calculated.", "The remaining notes are on the crystal's structure and ground state.", "A real form can lie above another if it is made at high pressure or temperature. DFT can also misrank two forms, as r²SCAN puts rutile above anatase, and hcp Co above bcc.", "The gap in r²SCAN is typically 20 to 30% too narrow, by our tests."], "caution": "The crystal's structure or ground state is in some doubt; see the notes after the results.", "values": {"net_doping_per_cm3": [1e+18, 1e+19, 1e+20, 1e+21], "seebeck_coefficient_microvolt_per_K": {"300 K": [-594, -397, -208, -67], "600 K": [-690, -492, -297, -124], "900 K": [-747, -548, -352, -167]}, "seebeck_coefficient_with_scattering_by_density_of_states_microvolt_per_K": {"300 K": [-539, -342, -155, -17], "600 K": [-625, -427, -232, -56], "900 K": [-679, -480, -284, -97]}, "seebeck_coefficient_by_axis_microvolt_per_K": {"a": {"300 K": [-597, -400, -210, null], "600 K": [-688, -490, -294, -117], "900 K": [-742, -543, -346, -160]}, "b": {"300 K": [-596, -398, -209, -73], "600 K": [-693, -495, -300, -126], "900 K": [-747, -548, -351, -164]}, "c": {"300 K": [-590, -393, -204, -69], "600 K": [-692, -494, -300, -134], "900 K": [-753, -555, -359, -176]}}, "conductivity_over_relaxation_time_1e18_per_ohm_m_s": {"300 K": [0.013, 0.13, 1.2, 9.6], "600 K": [0.01, 0.1, 0.98, 7.9], "900 K": [0.0077, 0.076, 0.75, 6.3]}, "conductivity_over_relaxation_time_by_axis_1e18_per_ohm_m_s": {"a": {"300 K": [0.018, 0.18, 1.8, null], "600 K": [0.015, 0.15, 1.4, 11], "900 K": [0.011, 0.11, 1.1, 8.8]}, "b": {"300 K": [0.0068, 0.068, 0.66, 5.3], "600 K": [0.0055, 0.055, 0.54, 4.4], "900 K": [0.0042, 0.042, 0.41, 3.5]}, "c": {"300 K": [0.013, 0.13, 1.2, 9.2], "600 K": [0.01, 0.1, 0.99, 8.0], "900 K": [0.0079, 0.079, 0.77, 6.7]}}, "fermi_level_above_the_conduction_band_bottom_eV": {"300 K": [-0.11, -0.05, 0.01, 0.14], "600 K": [-0.29, -0.17, -0.05, 0.11], "900 K": [-0.5, -0.32, -0.14, 0.06]}, "conductivity_mass_in_electron_masses": {"300 K": [2.2, 2.2, 2.3, 2.9], "600 K": [2.8, 2.8, 2.9, 3.6], "900 K": [3.7, 3.7, 3.8, 4.4]}, "seebeck_mass_in_electron_masses": {"300 K": [2.2, 2.2, 2.2, 2.3], "600 K": [2.3, 2.3, 2.3, 2.4], "900 K": [2.4, 2.4, 2.4, 2.4]}, "highest_power_factor_over_relaxation_time_1e10_W_per_m_K2_s": {"300 K": 5.9, "600 K": 13, "900 K": 18}, "doping_at_that_power_factor_per_cm3": {"300 K": 3e+20, "600 K": 6e+20, "900 K": 9e+20}, "seebeck_coefficient_at_that_power_factor_microvolt_per_K": {"300 K": -139, "600 K": -163, "900 K": -175}, "gap_of_these_bands_eV": 7.11}, "structure": {"cell": {"a": 10.583, "b": 4.367, "c": 4.192}, "sites": [["Ca", "2a", 0, 0.1955, 0], ["B", "4b", 0.1206, 0.6731, 0.4933], ["B", "4b", 0.2493, 0.8218, 0.0164], ["O", "2a", 0, 0.7831, 0.6033], ["O", "4b", 0.1336, 0.7229, 0.1529], ["O", "4b", 0.1378, 0.3522, 0.5704], ["O", "4b", 0.2251, 0.8629, 0.6571]], "relaxed_in": "r²SCAN", "starting_structure": "a calculated one from the Materials Project"}, "ground_state": {"method": "r²SCAN", "program": "dft", "energy_above_hull_meV_per_atom": 6, "magnetic_order": "none"}, "notes_on_the_results": {"notes": ["The bands have a gap of 7.11 eV, against a gap of 7.11 eV without spin–orbit coupling.", "Within 0.3 eV of their bottom, the conduction bands have minima at Γ (one valley) and at the zone-boundary point k = (0.5, 0, 0) (one valley, with one spin, 0.21 eV higher). Here k is in the reciprocal axes of the conventional cell. Valleys with a barrier of under 15 meV between them count as one. Where the coupling parts the spins, a valley that is named for a point may lie beside it. Where two bands cross, the interpolation can make the crossing look like a valley.", "The sums count the calculated bands' states within 1.2 eV of the band edges, with BoltzTraP2's limit on the Fermi function's argument (fd._FD_XMAX) set to 60. For the second set, our script finds the mean squared velocity at each energy in bins of 0.005 meV, on up to eight randomly shifted k-meshes.", "BoltzTraP2 interpolated the bands from 657 k-points that symmetry leaves distinct, and misses further points near the edges by about 1 meV. The crystal's lattice planes lie up to 10.6 Å apart, so each k-point near a band edge was put on a line of 16 across the zone, at right angles to those planes. As a check, the sums were repeated with lines of half as many, and with a Fourier series that is smoother from one line to the next, each time with other random shifts. That changes the given tables of Seebeck coefficients and conductivities by 4% or less, with a coefficient's size taken as at least 86 μV/K and at most 500. Any that it changes by over 5%, or doesn't give, is null, as is an axis's coefficient wherever its conductivity is. So is any mass or power factor that rests on one, or itself changes by over 10%, or whose best doping isn't settled.", "The remaining notes are on the crystal's structure and ground state.", "The crystal lies 6 meV per atom above another structure of this formula, one from the Materials Project in space group P2_1/c."]}, "run_times": {"this_property": ["r²SCAN+SOC single point with band energies, 6 runs (24 atoms, 60 k-points): from 19 s (bands at 5 k-points) to 3.4 min (bands at 170 k-points) on 16 vCPUs, summing to 12 min.", "BoltzTraP2, band interpolation and Boltzmann transport, 3 runs (24 atoms, 36 bands): from 1.8 min (364 irreducible k-points) to 2.1 min (657 irreducible k-points) on 4 vCPUs (Intel Xeon), summing to 5.8 min.", "BoltzTraP2, band interpolation and search for valleys (24 atoms, 36 bands, 153 irreducible k-points): 2 s on 4 vCPUs (Intel Xeon).", "Together these used 3.6 vCPU-hours."]}}